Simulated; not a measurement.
{"formula": "BaSnS2", "space_group": "P2_1/c", "property": "relaxed structure and ground state", "method": {"name": "r²SCAN+D3", "program": "dft", "in_general": "The crystal is relaxed with density functional theory in a plane-wave PAW code, using r²SCAN+D3, with spin. That is r²SCAN, a meta-GGA functional, with the D3(BJ) correction for dispersion forces. DFT starts from a learned potential's guess (PET-MAD or PET-OMat) where that lies near the starting structure, and from the starting structure too where the guess goes far. A few collinear magnetic orders are tried wherever a moment survives, and the relaxation keeps the starting symmetry unless such an order lowers it. All this is at 0 K, for perfectly ordered crystals, without zero-point energy, spin–orbit coupling or a Hubbard U. D3 adds an attraction between pairs of atoms, whose strength goes by their elements and their numbers of neighbours. It is used with Becke–Johnson damping and without its three-body term. D4 has one, but its pair terms differ too, since they depend on charges and have other fitted numbers. In the binding between layers, chains or molecules, that difference outweighed the triples in about half of 38 crystals that we compared. For some elements the pairs' strength can change abruptly with the number of neighbours, which put steps of up to 75 meV per atom in the energies of their measured crystals as we scaled the cells. Such steps turned up with Cr, Mn, Fe, Co, Ni, Ge, Mo, Tc, Ru, Pd, In, Sn, W, Re, Tl and Pb, though seldom with some of them."}, "notes": ["The dispersion term of r²SCAN+D3 can change abruptly with an atom's number of neighbours. As we scaled measured crystals' cells, this put steps of up to 6 meV per atom in the energies of some with Sn. We didn't check this crystal or its elements' references for such a step. One could make its cell and energy wrong."], "values": {"volume_Å3_per_atom": 28.87, "density_g_per_cm3": 4.6, "formation_energy_eV_per_atom": -1.534, "band_gap_eV": 2.03, "least_direct_gap_eV": 2.17, "magnetic_order": "none"}, "structure": {"cell": {"a": 6.104, "b": 12.172, "c": 6.265, "beta": 97.08}, "sites": [["Ba", "4e", 0.0616, 0.1192, 0.2587], ["Sn", "4e", 0.4542, 0.6316, 0.7002], ["S", "4e", 0.1299, 0.1247, 0.7659], ["S", "4e", 0.4239, 0.6611, 0.1076]], "relaxed_in": "r²SCAN+D3", "starting_structure": "a measured one from the Crystallography Open Database", "before_relaxation": {"space_group": "P2_1/c", "cell": {"a": 6.085, "b": 12.14, "c": 6.236, "beta": 97.06}, "sites": [["Ba", "4e", 0.0567, 0.1204, 0.2589], ["Sn", "4e", 0.4588, 0.6307, 0.6982], ["S", "4e", 0.1249, 0.1239, 0.7668], ["S", "4e", 0.4301, 0.6619, 0.1084]]}}, "measured": ["Measured at an unlisted temperature: a = 6.085 Å, b = 12.140 Å, c = 6.236 Å and β = 97.06° (Iglesias and Steinfink, Acta Crystallographica B 29, 1480, 1973; COD 2106986). The relaxed volume is 1.0% larger. In the measured cell, the relaxed fractional coordinates put every atom within 0.04 Å of its measured place."], "notes_on_the_results": {"notes": ["Relaxed BaSnS₂: space group P2_1/c, 16 atoms in the primitive cell, 28.87 Å³ per atom, 4.60 g/cm³", "Neighbours: Ba has 6 S at 3.14 to 3.22 Å. Sn has 3 S (1 at 2.52, 1 at 2.59 and 1 at 2.61 Å) [SnS₃ trigonal pyramid]. S1 has 1 Sn at 2.52 Å and 4 Ba at 3.14 to 3.19 Å. S2 has 2 Sn at 2.59 and 2.61 Å (110° apart) and 2 Ba at 3.19 and 3.22 Å. The shortest Ba–Sn distance is 3.93 Å.", "Formation energy: −1.534 eV per atom, from bcc Ba (space group Im-3m), grey Sn (space group Fd-3m) and orthorhombic S₈ (space group Fddd).", "Magnetism: no moments survive from a start with parallel spins.", "Band gap (r²SCAN+D3): 2.03 eV, indirect, from a point near k = (0.46, 0, −0.36) to the zone-boundary point k = (0.5, 0, 0). The least direct gap is 2.17 eV, at the zone-boundary point k = (0.5, 0, 0). Here k is in the reciprocal axes of the conventional cell."]}, "run_times": {"this_calculation": ["r²SCAN+D3 single point (16 atoms, 18 k-points, spin-polarised): 14 s on 4 vCPUs (AMD EPYC).", "r²SCAN+D3 single point (16 atoms, 84 k-points): 10 s on 16 vCPUs (Intel Xeon).", "r²SCAN+D3 relaxation (16 atoms, 18 k-points, 6 steps): 6 s on 16 vCPUs (AMD EPYC).", "r²SCAN+D3 single point with band energies, 2 runs (16 atoms, 20 k-points): 8 s (bands at 64 k-points) and 8 s (bands at 40 k-points) on 16 vCPUs.", "r²SCAN+D3 single point with band energies, 2 runs (16 atoms, 20 k-points): 11 s (bands at 11 k-points) and 12 s (bands at 22 k-points) on 4 vCPUs (AMD EPYC).", "s-dftd3, D3 dispersion energies at several volumes (16 atoms): 1 s on 4 vCPUs (AMD EPYC).", "Together these used 11 vCPU-minutes."]}}